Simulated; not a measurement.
{"subject": "a clean grain boundary", "material": "HfO2 (monoclinic)", "boundary": "(201) twin boundary", "method": "Plane-wave PAW DFT in our DFT code, at 0 K, without vibrations or spin–orbit coupling. The cell is a periodic bicrystal of 180 atoms, with two equivalent boundaries about 16 Å apart. r²SCAN relaxed its atoms (to 0.01 eV/Å, from a shaken start in place of the program's test for saddles) and its third vector, with the other two held at r²SCAN's bulk lattice. The boundary's energy is the bicrystal's excess over the perfect crystal, on the same k-points in the plane. The work of separation is the energy to part one boundary into two faces in 2 times its repeat, so it has no plastic work and no larger reconstruction. The faces are as the cut leaves them, and may keep part of the boundary. They may also be rough, or rebuild within that repeat as they relax. r²SCAN relaxed the faces on a coarser mesh, and their energy is on one as fine as the bicrystal's. The values in HSE06 and PBEsol are single points on r²SCAN's structures, scaled evenly to each method's own bulk volume. The bicrystal's mesh has 8 k-points (4 in HSE06), a Gaussian smearing of 0.01 eV is extrapolated to none, and the smooth cutoff's middle is 540 eV in r²SCAN, 510 eV in HSE06 and 510 eV in PBEsol. The search for lower electronic states was on for these energies.", "search": "Potentials only proposed the structures. 4,128 trials, many with annealing, varied the grains' slide and the boundary's number of atoms, in one coincidence cell alone, at the crystal's own composition. Most ran on the learned potential NEP89, and the learned potential PET-MAD ranked the best. The first two searches, which were independent, ended on the same energy. r²SCAN relaxed 4 candidates, and this is the lowest that ended soundly, or the simplest within 0.003 J/m² plus 0.7% of it. The cut is the weakest that the potential found in 634 trials, in the boundary's own repeat and a larger one. It tried flat and wavy cuts, and others from annealing which side each atom goes to, on a fitted count of broken bonds.", "lab_check": "Too few measurements could be compared to pass or fail our energies of oxides' boundaries. The mean error of r²SCAN was 0.83 J/m² for 2 loosely measured polycrystals, MgO and Al₂O₃ (45% of their size). Two or three ordered boundaries stood for each.", "our_tests": "These are of samples from all our crystals. Of 62 boundaries searched again, about three times as long and from other seeds, 4 fell by 3 to 5% in energy and no other by over 1%. In 30, grains 1.7 times as thick changed the energy by 1.3% on average (at most 6.5%), and the excess volume by 0.03 Å (10% of its mean). Relaxing 13 again, with no symmetry and the program's own tolerances and test for saddles, left 12 within 0.5%, while one grain of the other transformed. On six, VASP's r²SCAN was within 3% of our DFT code's in the work of separation, and in the energy within 4%, or 0.003 J/m² for a twin of 0.02.", "doubts": ["Its work of separation is an upper bound, as a larger repeat or a further search may find a weaker cut."], "geometry": {"relation": "The upper grain is the lower one turned by 180° about the boundary's normal.", "disorientation_deg": 180, "lower_grain's_directions": {"x": "[010]", "y": "[-102]"}, "r²SCAN_lattice_constants_A": [5.113, 5.182, 5.295], "r²SCAN_beta_deg": 99.5, "space_group": "P2₁/c", "in_series": ["twins by 180° about the boundary's normal"]}, "boundary_energy_J_m2": {"r²SCAN": 1.591, "HSE06": 1.546, "PBEsol": 1.522}, "work_of_separation_J_m2": {"r²SCAN": 2.55, "HSE06": 2.3, "PBEsol": 2.39}, "r²SCAN_plain_faces": {"about": "r²SCAN relaxed the perfect crystal's slab, 14 Å thick or more and in its smallest repeat, at the flat cut on this plane that the potential found weakest. Where the grains' planes differ, it's the mean of their two slabs. Those faces may be polar, and then lie far above the reconstructed ones that a real crystal would have. The work to those faces is the work of that cleaving less the boundary's energy. "}, "r²SCAN_form": {"about": "A bond joins unlike atoms within 2.81 Å, so any between like atoms go uncounted. An atom is disturbed if its nearest shells, of twelve or more atoms, lie, as a root mean square, over a tenth of the shortest bond from their places in either grain. A hole's radius is the distance from its middle to the nearest nucleus. Counts are for one boundary.", "excess_volume_A3_per_A2": 0.43, "repeat_in_coincidence_cells": 1, "repeat's_area_A2": 64.7, "the_boundary's_plane_is": "no mirror or glide plane", "disturbed_atoms_per_nm2": 52.5, "net_bonds_missing_per_nm2": 10.8, "bonds_cut_in_separation_per_nm2": 15.4, "shortest_distances_A": {"bicrystal": {"Hf–Hf": 3.12, "Hf–O": 1.96, "O–O": 2.47}, "bulk": {"Hf–Hf": 3.31, "Hf–O": 2.04, "O–O": 2.53}}, "roomiest_hole's_radius_A": {"bicrystal": 2.35, "bulk": 2.03}}, "r²SCAN_sites": {"about": "The 12 most disturbed of the boundary's unlike sites, and then the bulk's. The bulk's charges and moments are each element's mean.", "columns": ["element", "height_over_the_boundary_A", "in_each_repeat", "bonds", "shortest_bond_A", "mean_bond_A", "voronoi_volume_A3", "bader_charge_e"], "rows": [["Hf", -0.03, 1, 6, 1.97, 2.07, 9.6, 2.62], ["Hf", -0.01, 1, 6, 1.97, 2.08, 9.7, 2.63], ["O", 0.1, 1, 4, 2.11, 2.18, 12.2, -1.38], ["O", -1.58, 1, 3, 2.09, 2.14, 14.2, -1.37], ["O", 1.31, 1, 3, 2.05, 2.07, 13.5, -1.36], ["O", 0.83, 1, 4, 2.12, 2.27, 13.5, -1.39], ["Hf", -0.63, 1, 6, 2.05, 2.13, 10.8, 2.74], ["O", -1.05, 1, 3, 2.04, 2.09, 12.9, -1.34], ["O", -1.38, 1, 3, 2.05, 2.07, 13.1, -1.35], ["O", 2.16, 1, 3, 2.08, 2.12, 13.0, -1.35], ["O", -0.04, 1, 4, 2.07, 2.16, 11.6, -1.37], ["Hf", 2.09, 1, 6, 1.96, 2.08, 9.8, 2.64], ["Hf", "bulk", null, 7, 2.04, 2.15, 9.2, 2.73], ["O", "bulk", null, 4, 2.14, 2.2, 12.2, -1.36], ["O", "bulk", null, 3, 2.04, 2.08, 13.2, -1.36]]}, "band_edges_eV": {"about": "The bicrystal's levels are of its sampled k-points alone, which can miss their extremes by tenths of an eV, and a level within about 0.05 eV of an edge can't be told from it. The grains' edges are the perfect crystal's, aligned by the potentials at the atoms in their middles, and where the grains differ, the edge nearer to midgap is taken, and their offset alone narrows the cell's gap. A level beyond its edge, or a gap wider than the crystal's, comes from that sampling or the thin grains, and means only that no level was found in the gap there.", "r²SCAN": {"gap": 4.6, "the_perfect_crystal's_gap": 4.59, "highest_filled_level_over_the_valence_edge": -0.02, "lowest_empty_level_over_the_conduction_edge": 0.18, "upper_grain's_edges_over_the_lower's": 0.18}, "HSE06": {"gap": 5.69, "the_perfect_crystal's_gap": 5.71, "highest_filled_level_over_the_valence_edge": -0.02, "lowest_empty_level_over_the_conduction_edge": 0.15, "upper_grain's_edges_over_the_lower's": 0.2}, "PBEsol": {"gap": 4.05, "the_perfect_crystal's_gap": 3.97, "highest_filled_level_over_the_valence_edge": -0.03, "lowest_empty_level_over_the_conduction_edge": 0.23, "upper_grain's_edges_over_the_lower's": 0.17}}, "r²SCAN_other_forms": [{"repeat_in_coincidence_cells": 1, "boundary_energy_J_m2": 1.745, "excess_volume_A3_per_A2": 0.66}, {"repeat_in_coincidence_cells": 1, "boundary_energy_J_m2": 1.762, "excess_volume_A3_per_A2": 0.64}], "r²SCAN_structure": {"about": "The relaxed bicrystal, in Cartesian Å. One boundary lies at z = 16.46, and the other at about 1.", "cell": [[5.182, 0.0, 0.0], [0.0, 12.495, 0.0], [1.987, -5.041, 32.922]], "atoms": ["O 0.30 10.83 0.20", "Hf 1.32 6.51 0.41", "O 2.85 7.90 0.44", "O 1.22 1.80 0.93", "Hf 4.84 3.29 1.04", "Hf 1.88 9.71 1.05", "O 0.30 8.37 1.07", "O 3.85 1.49 1.60", "Hf 0.14 0.06 1.65", "O 1.23 4.08 2.07", "O 1.66 11.28 2.36", "O 3.42 9.45 2.41", "O 0.93 6.55 2.60", "O 3.92 3.95 2.65", "Hf 2.36 2.48 2.79", "Hf 4.82 8.12 3.07", "O 4.30 11.86 3.29", "O 0.91 1.14 3.34", "O 3.75 6.59 3.75", "Hf 5.39 4.92 3.75", "Hf 2.82 10.70 3.98", "O 1.20 8.95 4.15", "O 3.47 1.80 4.43", "O 1.64 3.62 4.48", "O 3.88 9.02 4.84", "Hf 4.98 0.59 4.97", "Hf 2.41 7.38 5.07", "O 1.33 11.44 5.28", "O 0.89 6.14 5.41", "O 4.28 4.30 5.46", "O 3.86 11.45 5.79", "Hf 2.82 3.03 6.02", "Hf 5.39 9.82 6.11", "O 1.24 1.39 6.32", "O 3.49 6.72 6.63", "O 1.70 8.57 6.68", "O 3.91 1.36 6.87", "Hf 4.99 5.44 7.09", "Hf 2.38 -0.24 7.12", "O 1.35 3.85 7.36", "O 4.28 9.15 7.68", "O 0.87 11.01 7.73", "O 3.88 3.81 7.91", "Hf 5.40 2.17 8.14", "Hf 2.80 7.88 8.30", "O 1.26 6.28 8.42", "O 3.46 -0.94 8.72", "O 1.72 0.94 8.77", "O 3.92 6.22 9.06", "Hf 2.38 4.61 9.18", "Hf 4.96 10.32 9.34", "O 1.30 8.68 9.58", "O 4.31 1.49 9.76", "O 0.90 3.35 9.80", "O 3.83 8.64 10.13", "Hf 2.80 0.24 10.37", "Hf 5.37 7.06 10.39", "O 1.27 -1.36 10.61", "O 3.48 3.92 10.80", "O 1.69 5.77 10.86", "O 3.94 -1.39 11.17", "Hf 4.97 2.68 11.38", "Hf 2.36 9.47 11.46", "O 1.32 1.04 11.70", "O 0.90 8.19 12.03", "O 4.29 6.36 12.07", "O 3.85 1.05 12.21", "Hf 2.77 5.11 12.42", "Hf 5.38 -0.59 12.51", "O 1.31 3.47 12.65", "O 3.55 8.88 13.00", "O 1.71 -1.80 13.06", "O 3.98 3.54 13.33", "Hf 2.36 1.80 13.50", "O 1.43 5.90 13.74", "Hf 4.97 7.57 13.73", "O 4.27 -1.14 14.14", "O 0.89 0.63 14.19", "Hf 5.54 4.38 14.42", "Hf 2.82 10.01 14.69", "O 1.26 8.55 14.84", "O 4.25 5.95 14.88", "O 1.76 3.04 15.08", "O 3.52 1.21 15.13", "O 3.95 8.41 15.42", "Hf 5.04 -0.06 15.83", "O 1.34 -1.49 15.88", "O 4.88 4.12 16.42", "Hf 3.30 2.78 16.43", "Hf 5.52 9.21 16.45", "O 3.97 -1.80 16.56", "O 2.33 4.59 17.05", "Hf 3.86 5.98 17.08", "O 4.88 1.66 17.29", "O 5.22 7.49 17.62", "O 1.90 9.22 17.77", "O 2.41 2.13 18.06", "Hf 6.04 3.55 18.21", "Hf 3.30 -1.99 18.55", "O 4.86 -0.57 18.62", "O 2.71 6.73 18.64", "O 4.62 5.01 18.73", "O 2.30 -0.44 19.20", "Hf 3.84 1.12 19.28", "Hf 1.24 7.92 19.31", "O 4.80 -2.95 19.59", "O 1.92 4.29 19.81", "O 5.25 2.50 19.82", "O 2.26 -2.90 20.22", "Hf 3.41 5.54 20.35", "Hf 5.94 -1.22 20.39", "O 4.95 7.15 20.64", "O 2.68 1.85 20.89", "O 4.54 0.09 21.02", "O 2.29 7.15 21.14", "Hf 6.40 3.11 21.46", "Hf 3.81 8.79 21.47", "O 4.84 4.73 21.69", "O 1.90 -0.58 21.99", "O 5.25 -2.40 22.04", "O 2.33 4.77 22.25", "Hf 5.98 6.37 22.49", "Hf 3.36 0.71 22.57", "O 4.93 2.31 22.80", "O 2.68 -3.02 23.04", "O 4.47 7.62 23.09", "O 2.25 2.37 23.34", "Hf 3.80 3.97 23.57", "Hf 6.39 -1.73 23.63", "O 4.84 -0.12 23.89", "O 1.89 7.06 24.08", "O 5.32 5.20 24.15", "O 2.32 -0.05 24.42", "Hf 5.95 1.55 24.66", "Hf 3.37 8.33 24.70", "O 4.91 -2.56 24.93", "O 2.72 4.67 25.17", "O 4.45 2.79 25.24", "O 2.26 -2.48 25.48", "Hf 3.80 -0.87 25.71", "Hf 6.40 5.90 25.75", "O 4.85 7.51 25.98", "O 1.85 2.25 26.26", "O 5.28 0.39 26.33", "O 2.33 7.57 26.52", "Hf 5.96 -3.31 26.78", "Hf 3.37 3.48 26.84", "O 4.92 5.08 27.06", "O 2.70 -0.17 27.31", "O 4.49 -2.02 27.37", "O 2.24 5.14 27.61", "Hf 3.81 6.74 27.84", "Hf 6.37 1.08 27.92", "O 4.84 2.68 28.16", "O 1.92 -2.64 28.37", "O 5.27 8.03 28.42", "O 2.33 2.73 28.72", "Hf 3.36 -1.33 28.94", "Hf 5.95 4.34 28.95", "O 4.88 0.30 29.27", "O 2.63 7.36 29.39", "O 4.49 5.61 29.52", "O 2.22 0.31 29.77", "Hf 6.41 -3.82 30.02", "Hf 3.76 1.91 30.06", "O 4.91 -2.14 30.19", "O 1.92 4.95 30.58", "O 5.25 3.16 30.60", "O 2.37 -2.09 30.82", "Hf 5.93 -0.47 31.10", "Hf 3.33 6.33 31.13", "O 4.87 -4.60 31.20", "O 2.55 2.45 31.68", "O 4.46 0.72 31.77", "O 2.31 -4.47 31.79", "Hf 3.87 -3.05 31.86", "Hf 6.31 3.90 32.20", "O 4.76 5.32 32.35", "O 5.26 -1.77 32.64", "O 7.13 -0.03 32.79"]}, "run_times": ["search for the boundary's low forms, on the learned potential NEP89 (in LAMMPS) and the learned potential PET-MAD, 4 runs: 1,823 to 2,557 s each on 16 vCPUs (AMD EPYC, Intel Xeon).", "r²SCAN relaxation of the bulk, in our DFT code (12 atoms): 27 s on 16 vCPUs (AMD EPYC).", "r²SCAN relaxation of one form of the boundary, with single points of it and of the perfect crystal, in our DFT code, 4 runs (168 to 180 atoms): 262 to 826 s each on 16 vCPUs (AMD EPYC, Intel Xeon).", "r²SCAN single points of the bicrystal and the perfect crystal, in our DFT code, 3 runs (168 to 180 atoms): 368 to 933 s each on 32 vCPUs (AMD EPYC, AMD EPYC 9755).", "search for the weakest cut, on the learned potential PET-MAD, 2 runs (180 to 360 atoms): 282 to 717 s each on 16 vCPUs (AMD EPYC).", "r²SCAN relaxation and single point of the cleaved cell, in our DFT code, 2 runs (180 atoms): 909 to 1,972 s each on 32 vCPUs (AMD EPYC, Intel Xeon).", "search for the weakest cut, by annealing on formal charges and then on the learned potential PET-MAD (360 atoms): 467 s on 16 vCPUs (Intel Xeon).", "r²SCAN relaxation and single point of the cleaved cell, in our DFT code, 3 runs (360 atoms): 86 to 96 s each on one H100.", "search for the weakest cut, by annealing on broken bonds and then on the learned potential PET-MAD, 2 runs (180 to 360 atoms): 587 to 1,039 s each on 16 vCPUs (AMD EPYC).", "HSE06 relaxation of the bulk, in our DFT code (12 atoms): 187 s on 16 vCPUs (AMD EPYC).", "HSE06 single points of the bicrystal and the perfect crystal, in our DFT code (180 atoms): 137 s on one H100.", "HSE06 single point of the cleaved cell, in our DFT code (360 atoms): 252 s on one H100.", "PBEsol relaxation of the bulk, in our DFT code (12 atoms): 27 s on 16 vCPUs (AMD EPYC).", "PBEsol single points of the bicrystal and the perfect crystal, in our DFT code (180 atoms): 294 s on 16 vCPUs (AMD EPYC).", "PBEsol single point of the cleaved cell, in our DFT code (360 atoms): 36 s on one H100.", "search for the perfect crystal's weakest flat cut, on the learned potential PET-MAD (84 atoms): 313 s on 8 vCPUs (AMD EPYC).", "r²SCAN relaxation and single point of the cleaved cell, in our DFT code (84 atoms): 225 s on 16 vCPUs (Intel Xeon)."]}